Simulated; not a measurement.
{"formula": "SrMgF4", "space_group": "P2_1/c", "property": "orbital make-up of the electronic states", "method": {"name": "r²SCAN, with Löwdin's projections of the states", "program": "our DFT code", "known_error": "In our tests on 61 crystals, our DFT code and VASP agreed within 0.05 eV on a centre and 1 point on a share nine times in ten, but another choice of orbitals often changes a share by 10 to 60% of itself, and typically moves a centre by 0.1 eV, or by 0.3 for an early metal's d and 0.7 for a metal's p."}, "notes": ["Our DFT code projects the states on free atoms' orbitals, made orthogonal by Löwdin's method, and our own script averages over energy, so counts and shares are approximate.", "A shell's centre is the mean energy of the middle 80% of its filled states, over all its element's atoms, and its marks are the means around their 10% and 90% points. Its count includes its share of the bonds, so a formally empty shell has one too.", "What a shell has below the lowest energy that is counted, as in the 2s bands of N, O and F, is left out, so its count can be short.", "Energies are from the valence-band top, and states are counted down to −12 eV. A shell may have gaps between its marks, so its centre is a mean and needn't be a level. Weight in a distant band can pull a mark far out, and the centre too.", "The shares of the highest filled and the lowest empty state are means over any states that are degenerate with them. Those within 0.3 eV can differ, since a flatter band nearby can outweigh that state.", "The empty d shell of Sr is projected on for the shares, and not for the counts.", "The d shell of Sr is wide enough to take in part of the neighbours' states, so its weight in the filled states can be too high.", "The remaining notes are on the crystal's structure and ground state.", "The gap of a halide in r²SCAN is typically 25 to 35% too narrow, by our tests."], "caution": "Some of these results are doubtful; see the notes after them.", "values": {"filled_shells": {"F 2p": {"electrons_per_atom": 5.8, "centre_eV": -1.1, "lower_mark_eV": -2.3, "upper_mark_eV": -0.2}}, "shares_within_0.3_eV_of_the_valence_band_top_percent": {"F 2p": 98, "Sr 4d": 1, "the rest": 1}, "shares_within_0.3_eV_of_the_conduction_band_bottom_percent": {"Sr 4d": 5, "F 2p": 2, "the rest": 93}, "shares_of_the_highest_filled_state_percent": {"F 2p": 99, "Sr 4d": 1, "the rest": 1}, "shares_of_the_lowest_empty_state_percent": {"Sr 4d": 4, "the rest": 95}}, "structure": {"cell": {"a": 7.536, "b": 5.562, "c": 7.862, "beta": 101.84}, "sites": [["Sr", "4e", 0.1764, 0.2284, 0.4089], ["Mg", "4e", 0.3339, 0.7269, 0.2031], ["F", "4e", 0.1116, 0.5165, 0.1661], ["F", "4e", 0.1635, 0.5057, 0.639], ["F", "4e", 0.3299, 0.6745, 0.9493], ["F", "4e", 0.4408, 0.0933, 0.7802]], "relaxed_in": "r²SCAN", "starting_structure": "a calculated one from the Alexandria database"}, "ground_state": {"method": "r²SCAN", "program": "our DFT code", "energy_above_hull_meV_per_atom": 24, "magnetic_order": "none"}, "notes_on_the_results": {"notes": ["The rest of the states lies in shells that aren't named, such as most elements' outer s, or in no orbital, as between the atoms. At the conduction-band bottom it is so large that the named shells are a poor description. Most metals' empty p shells aren't projected on, so their neighbours' counts and shares take in part of that weight.", "The remaining notes are on the crystal's structure and ground state.", "Another structure of this formula, a measured one (COD 2012071) in space group P2_1, lies 8 meV per atom below the crystal."]}, "run_times": {"this_property": ["Our DFT code, r²SCAN single point with density of states, 2 runs (24 atoms, 80 k-points, 640-point k-mesh for the density of states): 46 to 70 s each on 16 vCPUs.", "Of these, the runs added for the analysis of the shells (methods run: r²SCAN) used 19 vCPU-minutes.", "Of these, the runs added for the analysis of the band edges (methods run: r²SCAN) used 12 vCPU-minutes.", "A calculation may also rest on runs that weren't added for it."]}}